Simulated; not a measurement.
{"formula": "Ba4As2O", "space_group": "I4/mmm", "property": "Seebeck coefficient against doping and temperature", "of": {"carriers": "electrons"}, "method": {"name": "Boltzmann equation at a constant relaxation time, on HSE06's bands with spin–orbit coupling, as our own script fitted them to its levels and r²SCAN's", "program": "The DFT code and BoltzTraP2 26.3.1", "known_error": "In our tests on 16 doped crystals with gaps under 1 eV in r²SCAN, it missed 66 measured coefficients by 20 μV/K in the median, and nine in ten by under 70. Our checks add no k-points between the lines that a note describes, so a value can occasionally be off by several times what they show, above all where many bands cross near an edge, as in a supercell."}, "notes": ["Each mass is that of one parabolic band with as many electrons and the same conductivity or Seebeck coefficient.", "The values without an axis are for grains of all orientations side by side.", "While one sign of carrier conducts, the coefficient depends on how the relaxation time changes with energy, and not on its length. The second set of values has scattering in proportion to the density of states, which in doped crystals missed measurements by more, nearly always falling short, and sometimes had the wrong sign.", "The highest power factor is sought among the dopings of 10¹⁷ to 10²¹ per cm³ that give the coefficient the carriers' own sign, and leave the Fermi level within 0.5 eV of the gap.", "Doping only moves the Fermi level in the static crystal's bands, which is crude at 10²¹ per cm³. Phonon drag and polarons are left out, and whether the crystal can be so doped or so heated isn't calculated."], "caution": "Some of these results are doubtful; see the notes after them.", "values": {"net_doping_per_cm3": [1e+18, 1e+19, 1e+20, 1e+21], "seebeck_coefficient_microvolt_per_K": {"300 K": [-347, -163, -47, null], "600 K": [-439, -247, -90, null], "900 K": [-495, -301, -130, null]}, "seebeck_coefficient_with_scattering_by_density_of_states_microvolt_per_K": {"300 K": [-299, -120, -19, null], "600 K": [-384, -192, -41, null], "900 K": [-433, -239, -65, null]}, "seebeck_coefficient_by_axis_microvolt_per_K": {"a": {"300 K": [-347, -163, -48, null], "600 K": [-439, -247, -92, null], "900 K": [-497, -303, -134, null]}, "c": {"300 K": [-349, -165, -47, null], "600 K": [-439, -246, -79, null], "900 K": [-484, -288, -104, null]}}, "conductivity_over_relaxation_time_1e18_per_ohm_m_s": {"300 K": [0.096, 0.94, 7.7, null], "600 K": [0.088, 0.86, 7.2, null], "900 K": [0.078, 0.77, 6.5, null]}, "conductivity_over_relaxation_time_by_axis_1e18_per_ohm_m_s": {"a": {"300 K": [0.13, 1.2, 10, null], "600 K": [0.11, 1.1, 9.5, null], "900 K": [0.1, 1.0, 8.6, null]}, "c": {"300 K": [0.036, 0.35, 3.0, null], "600 K": [0.033, 0.32, 2.7, null], "900 K": [0.029, 0.28, 2.3, null]}}, "undoped_seebeck_coefficient_microvolt_per_K": {"600 K": -273, "900 K": -282}, "undoped_seebeck_coefficient_with_scattering_by_density_of_states_microvolt_per_K": {"600 K": -596, "900 K": -512}, "undoped_seebeck_coefficient_by_axis_microvolt_per_K": {"a": {"600 K": -239, "900 K": -264}, "c": {"600 K": -566, "900 K": -436}}, "undoped_conductivity_over_relaxation_time_1e18_per_ohm_m_s": {"600 K": 5.2e-05, "900 K": 0.004}, "undoped_conductivity_over_relaxation_time_by_axis_1e18_per_ohm_m_s": {"a": {"600 K": 7e-05, "900 K": 0.0053}, "c": {"600 K": 1.6e-05, "900 K": 0.0013}}, "undoped_carriers_of_each_sign_per_cm3": {"600 K": 370000000000000.0, "900 K": 3.6e+16}, "fermi_level_above_the_conduction_band_bottom_eV": {"300 K": [-0.04, 0.04, 0.21, null], "600 K": [-0.14, -0.01, 0.2, null], "900 K": [-0.26, -0.07, 0.17, null]}, "conductivity_mass_in_electron_masses": {"300 K": [0.29, 0.3, 0.37, null], "600 K": [0.32, 0.33, 0.39, null], "900 K": [0.36, 0.37, 0.43, null]}, "seebeck_mass_in_electron_masses": {"300 K": [0.32, 0.32, 0.34, null], "600 K": [0.33, 0.33, 0.34, null], "900 K": [0.34, 0.34, 0.36, null]}, "highest_power_factor_over_relaxation_time_1e10_W_per_m_K2_s": {"300 K": 2.5, "600 K": 6.7, "900 K": 11}, "doping_at_that_power_factor_per_cm3": {"300 K": 2e+19, "600 K": 4e+19, "900 K": 7e+19}, "seebeck_coefficient_at_that_power_factor_microvolt_per_K": {"300 K": -132, "600 K": -142, "900 K": -150}, "gap_of_these_bands_eV": 1.13}, "structure": {"cell": {"a": 5.135, "c": 17.232}, "sites": [["Ba", "4c", 0, 0.5, 0], ["Ba", "4e", 0, 0, 0.1751], ["As", "4e", 0, 0, 0.3641], ["O", "2a", 0, 0, 0]], "relaxed_in": "r²SCAN+rVV10", "starting_structure": "a calculated one from the Materials Project"}, "ground_state": {"method": "r²SCAN+rVV10", "program": "dft", "energy_above_hull_meV_per_atom": 0, "magnetic_order": "none"}, "notes_on_the_results": {"notes": ["The bands are r²SCAN's, corrected by a fit to HSE06's own levels at 45 k-points. Near the edges the fit misses a point that is left out of it by about 4 meV, on average.", "The bands have a gap of 1.13 eV, against a gap of 0.88 eV in r²SCAN with spin–orbit coupling.", "Within 0.3 eV of their bottom, the conduction bands have minima at the zone-boundary point k = (0, 0, 1) (one valley). Here k is in the reciprocal axes of the conventional cell. Valleys with a barrier of under 15 meV between them count as one. Where two bands cross, the interpolation can make the crossing look like a valley.", "The sums count the calculated bands' states within 1.2 eV of the band edges, with BoltzTraP2's limit on the Fermi function's argument (fd._FD_XMAX) set to 60. For the second set, our script finds the mean squared velocity at each energy in bins of 0.005 meV, on up to eight randomly shifted k-meshes.", "BoltzTraP2 interpolated the bands from 192 k-points that symmetry leaves distinct, and misses further points near the edges by about 4 meV. The crystal's lattice planes lie up to 8.6 Å apart, so each k-point near a band edge was put on a line of 16 across the zone, at right angles to those planes. As a check, the sums were repeated with lines of half as many, and with a Fourier series that is smoother from one line to the next, each time with other random shifts. That changes the given tables of Seebeck coefficients and conductivities by 1% or less, with a coefficient's size taken as at least 86 μV/K and at most 500.", "The undoped values hang on the gap, and the coefficient above all on the assumption that electrons and holes have the same relaxation time. At 600 and 900 K they hold only for a perfect crystal, since a real one's defects can outnumber so few carriers. At 300 K so few carriers cross the gap that they aren't given.", "A null Seebeck coefficient at one doping is where the Fermi level would lie over 0.5 eV beyond the gap, which wasn't calculated.", "The remaining notes are on the crystal's structure and ground state.", "At its size, the gap in r²SCAN+rVV10 is typically 20 to 40% too narrow, by our tests, and can be under half the real one."]}, "run_times": {"this_property": ["r²SCAN single point, 2 runs (7 atoms): 7 s (75 k-points) and 12 s (200 k-points) on 4 vCPUs (AMD EPYC).", "r²SCAN single point with band energies, 2 runs (7 atoms, 100 k-points): 8 s (bands at 3 k-points) and 15 s (bands at 60 k-points) on 4 vCPUs (AMD EPYC).", "r²SCAN+SOC single point with band energies, 4 runs (7 atoms, 100 k-points): from 10 s (bands at 19 k-points) to 18 s (bands at 138 k-points) on 16 vCPUs (AMD EPYC), summing to 58 s.", "r²SCAN+SOC single point with band energies (7 atoms, 100 k-points, bands at 6 k-points): 23 s on 4 vCPUs (AMD EPYC).", "Gaussian-process model of a hybrid's correction to the bands, 3 runs: 1 to 2 s each on 4 vCPUs (AMD EPYC), summing to 5 s.", "HSE06+SOC single point with band energies, 2 runs (7 atoms, 25 k-points, light settings): 71 s (bands at 17 k-points) and 2.0 min (bands at 22 k-points) on 16 vCPUs (AMD EPYC).", "BoltzTraP2, band interpolation and Boltzmann transport, 3 runs (7 atoms, 11 bands): from 18 s (192 irreducible k-points) to 22 s (127 irreducible k-points) on 4 vCPUs (Intel Xeon), summing to 59 s.", "BoltzTraP2, band interpolation and search for valleys (7 atoms, 11 bands, 60 irreducible k-points): 3 s on 4 vCPUs (Intel Xeon).", "Together these used 75 vCPU-minutes."]}}